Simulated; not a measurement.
{"formula": "CuGa2AsS2", "space_group": "I-4m2", "property": "point defect", "of": {"defect": "As on S's site"}, "method": {"name": "HSE06 supercell at one k-point, with the atoms held where r²SCAN left them after a search in PBEsol, and corrected for its size", "program": "VASP 6.6.1, with our DFT code for the band gap and the permittivities, our DFT code for the step to the valence-band top, and pydefect 0.10.1 for the correction", "known_error": "This sort of defect wasn't checked systematically, but donors' levels deeper than 0.1 eV were 0.3 eV from measured ones on average, and anion vacancies' 0.5 eV. Any check of this hybrid's levels against measurement, here or in the notes, used r²SCAN's step from the supercell's highest filled level to the valence-band top. None was repeated with the hybrid's own step, which is used here. That step is calculated in our DFT code, and is taken to be the same in VASP."}, "notes": ["Only the nearest neighbours are listed, so longer bonds may be left out.", "The remaining notes are on the crystal's structure and ground state.", "r²SCAN puts Cu's and Ag's filled d levels too high, so such a compound's gap is typically 0.6 to 1.1 eV too narrow, and can close."], "caution": "Some of these results are doubtful; see the notes after them.", "structure": {"cell": {"a": 3.841, "c": 16.24}, "sites": [["Cu", "2a", 0, 0, 0], ["Ga", "4e", 0, 0, 0.3393], ["As", "2c", 0, 0.5, 0.25], ["S", "4f", 0, 0.5, 0.5782]], "relaxed_in": "r²SCAN", "starting_structure": "a calculated one, made by putting other elements into a structure from the Materials Project or the Crystallography Open Database and relaxing it with the learned potential PET-OMat"}, "values": {"host_band_gap_eV": 1.16, "stable_charges": [0, -1], "transition_levels": [{"charges": "0/-1", "above_valence_band_eV": 0.83, "below_conduction_band_eV": 0.33}]}, "ground_state": {"method": "r²SCAN", "program": "our DFT code", "energy_above_hull_meV_per_atom": 39, "magnetic_order": "none"}, "notes_on_the_results": {"notes": ["Charges from +1 to −1 were calculated, in a supercell of 54 atoms whose images lie 11.5 Å apart. There, at one mean-value k-point, away from Γ, VASP relaxed seven defect structures with PBEsol, and then, with r²SCAN, the best at each charge that the defect held. A relaxation stops, often at its first step in the second functional, once it is predicted to gain under 4 meV more in the first or 8 meV in the second, and that gain is counted. One that runs out of steps may have up to 50 meV left. The size correction (after Kumagai and Oba) uses a static permittivity of 9.9 to 11.4 by axis, from our DFT code's perturbation theory with r²SCAN. That functional gives this crystal a direct gap of only 0.40 eV, so the permittivity is a rough one, from a coarse k-mesh that avoids the points of high symmetry.", "VASP then ran HSE06 on three of the defect's structures and on the perfect cell, with the atoms held. Those are the states that were stable in r²SCAN or might become so, and the hybrid hasn't tested any other charge. The valence-band top is the perfect cell's highest level, moved by HSE06's own step from its k-point to the true top, and the gap of 1.2 eV is HSE06's by our DFT code. The step from the perfect cell's highest filled level to the valence-band top is 0.13 eV, by two HSE06 runs in our DFT code on r²SCAN's structures: the perfect supercell at its one k-point, and the crystal's own cell on a k-mesh. Having only one k-point shifts that level, usually downwards through the exact exchange, and counting the step from it cancels that error.", "As the Fermi level rises through the gap, the defect's charge goes from 0 to −1. (0/−1) lies 0.83 eV above the valence-band top and 0.33 eV below the conduction-band bottom. No positive state was found to be stable in the gap (though the crossing (+1/0) lies only 0.03 eV inside the valence band).", "At a charge of −1, it has 2 Cu at 2.34 Å and 2 Ga at 2.37 Å, where S had 2 Cu at 2.30 Å and 2 Ga at 2.34 Å. At a charge of 0, with one unpaired electron and 61% of the atoms' spin on one As and two Cu, it has 2 Cu at 2.37 Å and 2 Ga at 2.39 Å, where S had 2 Cu at 2.30 Å and 2 Ga at 2.34 Å."]}, "run_times": {"this_property": ["Our DFT code, r²SCAN single point (6 atoms, 72 k-points): 6 s on 4 vCPUs (AMD EPYC).", "Our DFT code, HSE06 single point (6 atoms, 147 k-points): 26 s on 16 vCPUs (AMD EPYC).", "Our DFT code, r²SCAN single point with band energies (6 atoms, 144 k-points, bands at 4 k-points): 7 s on 4 vCPUs (AMD EPYC).", "Our DFT code, r²SCAN DFPT permittivity and Born charges with their ground state (6 atoms, 64 k-points): 2.8 min on 4 vCPUs (AMD EPYC).", "Our DFT code, r²SCAN DFPT Γ-point phonons with their ground state (6 atoms, 64 k-points): 12 min on 4 vCPUs (AMD EPYC).", "pydefect, finite-size charge corrections, 13 runs: 2 to 3 s each on 4 vCPUs (AMD EPYC), summing to 29 s.", "Our DFT code, HSE06 single point of the perfect supercell for the step to the valence-band top (54 atoms, 1 k-point): 12 s on 16 vCPUs (Intel Xeon).", "Our DFT code, HSE06 single point with band edges for the step to the valence-band top (6 atoms, 147 k-points): 10 s on 16 vCPUs (Intel Xeon).", "Its runs, timed or not, include those on the perfect crystal, and the semilocal search for the defect's structures."]}}